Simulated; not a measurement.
{"formula": "Ni3Sn2As2", "space_group": "R-3m", "property": "orbital make-up of the electronic states", "method": {"name": "r²SCAN, with Löwdin's projections of the states", "program": "our DFT code", "known_error": "In our tests on 61 crystals, our DFT code and VASP agreed within 0.05 eV on a centre and 1 point on a share nine times in ten, but another choice of orbitals often changes a share by 10 to 60% of itself, and typically moves a centre by 0.1 eV, or by 0.3 for an early metal's d and 0.7 for a metal's p."}, "notes": ["Our DFT code projects the states on free atoms' orbitals, made orthogonal by Löwdin's method, and our own script averages over energy, so counts and shares are approximate.", "A shell's centre is the mean energy of the middle 80% of its filled states, over all its element's atoms, and its marks are the means around their 10% and 90% points. Its count includes its share of the bonds, so a formally empty shell has one too.", "Energies are from the Fermi level, and states are counted down to −12 eV, or −17 for Sn 5s, Sn 5p, As 4s and As 4p. A shell may have gaps between its marks, so its centre is a mean and needn't be a level. Weight in a distant band can pull a mark far out, and the centre too.", "Densities of states are of both spins, and are converged to about 5%, except beside narrow peaks and in dips. Those at the Fermi level are averaged over about 0.1 eV, so beside a steep edge they take in its tail.", "The rest of the states lies in shells that aren't named, such as most elements' outer s, or in no orbital, as between the atoms. Most metals' empty p shells aren't projected on, so their neighbours' counts and shares take in part of that weight.", "These states are calculated without spin–orbit coupling, which would split Sn 5p."], "values": {"filled_shells": {"Ni 3d": {"electrons_per_atom": 8.9, "centre_eV": -2.23, "lower_mark_eV": -3.8, "upper_mark_eV": -1.0}, "Sn 5s": {"electrons_per_atom": 1.6, "centre_eV": -7.44, "lower_mark_eV": -9.8, "upper_mark_eV": -2.4}, "Sn 5p": {"electrons_per_atom": 2.5, "centre_eV": -3.96, "lower_mark_eV": null, "upper_mark_eV": -1.2}, "As 4s": {"electrons_per_atom": 1.7, "centre_eV": -11.11, "lower_mark_eV": -13.0, "upper_mark_eV": -4.8}, "As 4p": {"electrons_per_atom": 3.6, "centre_eV": -3.62, "lower_mark_eV": -7.5, "upper_mark_eV": -0.7}}, "states_at_the_fermi_level_per_eV_per_atom": 0.63, "mean_states_per_eV_per_atom_in_ranges_from_the_fermi_level": {"−1.5 to 0 eV": 0.91, "−0.3 to 0 eV": 0.55, "0 to 0.3 eV": 0.56, "0 to 1.5 eV": 0.39}, "shares_at_the_fermi_level_percent": {"Ni 3d": 54, "As 4p": 24, "Sn 5p": 12, "Sn 5s": 5, "As 4s": 1, "the rest": 4}, "states_at_the_fermi_level_per_eV_per_atom_of_its_element": {"Ni 3d": 0.79, "Sn 5s": 0.11, "Sn 5p": 0.27, "As 4s": 0.011, "As 4p": 0.52}}, "structure": {"cell": {"a": 5.302, "c": 14.141}, "sites": [["Ni", "9d", 0.5, 0, 0.5], ["Sn", "3a", 0, 0, 0], ["Sn", "3b", 0, 0, 0.5], ["As", "6c", 0, 0, 0.2899]], "relaxed_in": "r²SCAN", "starting_structure": "a calculated one from the Alexandria database"}, "ground_state": {"method": "r²SCAN", "program": "our DFT code", "energy_above_hull_meV_per_atom": 117, "magnetic_order": "none"}, "notes_on_the_results": {"notes": ["Part of Sn 5p lies far down, among the s bands, which pull its lower mark down to −9.1 eV, so that isn't given as a value.", "Within 1.5 eV of the Fermi level the density of states, per eV and atom and averaged over about 0.1 eV, is highest (2.18) at −1.40 eV. Within 1.5 eV of the Fermi level it is lowest (0.27) at +1.35 eV."]}, "run_times": {"this_property": ["Our DFT code, r²SCAN single point with density of states (7 atoms, 8×8×8 k-mesh, 15×15×15 k-mesh for the density of states): 9 s on 16 vCPUs (AMD EPYC)."]}}